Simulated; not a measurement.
{"formula": "Np2OF8", "space_group": "Immm", "property": "Bader charges", "method": {"name": "r²SCAN+rVV10, with Bader's analysis of the density", "program": "our DFT code", "known_error": "In our tests on over 100 crystals, our DFT code's and VASP's mean charges of an element differed by 0.01 e in the median, and by about 0.3 e at most, in perchlorates, where our DFT code's match a calculation with all the electrons."}, "notes": ["Sites are numbered by element in the order of the structure's list, and are given only where an element's atoms differ by 0.05 e or more.", "A Bader charge is not an oxidation state: in a salt it's usually smaller, and in an alloy it also counts how the atoms share the space.", "Our own script averages the atoms' charges, and gives any maximum of the density on a bond between two like atoms of a non-metal or metalloid to those atoms.", "The values leave out spin–orbit coupling.", "The remaining notes are on the crystal's structure and ground state.", "A partly filled 5f shell has several states in r²SCAN, and a calculation can end in one that is up to 0.1 eV per atom above the lowest, with another gap and another ranking of the magnetic orders.", "The ground state's moments on neptunium are the spins alone, without the orbital moments that spin–orbit coupling brings. The real moments on neptunium, and their order, may be quite different, or they may vanish.", "r²SCAN puts the filled 5f levels of neptunium too high and the empty ones too low, so the real gap may be much wider than r²SCAN's, as it was by 1.5 to 2 eV in our tests of three dioxides.", "r²SCAN+rVV10 can choose the wrong magnetic order, or give one to a crystal that really has none."], "caution": "The crystal's structure or ground state is in some doubt; see the notes after the results.", "structure": {"cell": {"a": 4.432, "b": 7.643, "c": 11.267}, "sites": [["Np", "4i", 0, 0, 0.1805], ["O", "2a", 0, 0, 0], ["F", "4i", 0, 0, 0.3566], ["F", "4j", 0.5, 0, 0.1482], ["F", "8l", 0, 0.2664, 0.175]], "relaxed_in": "r²SCAN+rVV10", "starting_structure": "a calculated one from the Alexandria database"}, "values": {"mean_charges_e": {"Np": 2.99, "O": -0.97, "F": -0.63}, "charges_of_unlike_sites_e": {"F1": -0.56, "F2": -0.71, "F3": -0.62}, "mean_basin_volumes_Å3": {"Np": 15.0, "O": 15.7, "F": 15.3}}, "ground_state": {"method": "r²SCAN+rVV10", "program": "our DFT code", "energy_above_hull_meV_per_atom": 127, "magnetic_order": "antiferromagnetic"}, "notes_on_the_results": {"notes": ["The basins leave out 12% of the cell, where the density is under 0.001 electrons per bohr³.", "The remaining notes are on the crystal's structure and ground state.", "In its magnetic order, a distortion strains the crystal by up to 0.4% and shifts atoms by up to 0.07 Å, which is averaged out in the structure that is given."]}, "run_times": {"this_property": ["Our DFT code, r²SCAN+rVV10 single point with Bader charges (22 atoms, 160 k-points, spin-polarised): 1.7 min on 16 vCPUs (Intel Xeon)."]}}